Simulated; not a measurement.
{"formula": "CaTi2O5", "space_group": "Pbam", "property": "point defect", "of": {"defect": "Ti on Ca's site"}, "method": {"name": "HSE06 supercell at one k-point, with the atoms held where r²SCAN left them after a search in PBEsol, and corrected for its size", "program": "VASP 6.6.1, with our DFT code for the band gap and the permittivities, and pydefect 0.10.1 for the correction"}, "notes": ["Charges from +3 to 0 were calculated, in a supercell of 64 atoms whose images lie 9.6 Å apart. There, at one mean-value k-point, away from Γ, VASP relaxed 13 defect structures with PBEsol, and then, with r²SCAN, the best at each charge that the defect held. A relaxation stops, often at its first step in the second functional, once it is predicted to gain under 4 meV more in the first or 8 meV in the second, and that gain is counted. One that runs out of steps may have up to 50 meV left. The size correction (after Kumagai and Oba) uses a static permittivity of 15 to 44 by axis.", "Where Ti has a partly filled d or f shell, its levels are less sure, since its structures and spins come from semilocal functionals, and a hybrid too can misplace such a shell.", "Each charge's spin was chosen at a k-point that splits degenerate levels, and in PBEsol unless another came close there, so a higher one may be the true one. Only the nearest neighbours are listed, so longer bonds may be left out.", "In such a compound of Ti, HSE06's gap may be too wide as well as too narrow, and the levels' depths err with it.", "The remaining notes are on the crystal's structure and ground state.", "In a wide-gap oxide of Ti, V, Nb, Ta, Mo or W, the gap in r²SCAN is typically 0 to 15% below the measured edge of absorption, by our tests."], "values": {"host_band_gap_eV": 4.29, "stable_charges": [3, 2, 1, 0], "further_charges_may_be_stable": true, "transition_levels": [{"charges": "+3/+2", "above_valence_band_eV": 1.15, "below_conduction_band_eV": 3.14}, {"charges": "+2/+1", "above_valence_band_eV": 3.46, "below_conduction_band_eV": 0.83}, {"charges": "+1/0", "above_valence_band_eV": null, "below_conduction_band_eV": null}]}, "structure": {"cell": {"a": 7.559, "b": 8.531, "c": 5.854}, "sites": [["Ca", "4g", 0.1362, 0.3353, 0], ["Ti", "4e", 0, 0, 0.2407], ["Ti", "4h", 0.1152, 0.6424, 0.5], ["O", "4f", 0, 0.5, 0.2871], ["O", "4g", 0.1566, 0.0564, 0], ["O", "4h", 0.1585, 0.0742, 0.5], ["O", "8i", 0.1046, 0.7946, 0.2606]], "relaxed_in": "r²SCAN", "starting_structure": "a guess, made by putting other elements into another crystal's structure, and relaxing or resizing it with learned potentials"}, "ground_state": {"method": "r²SCAN", "program": "our DFT code", "energy_above_hull_meV_per_atom": 0, "magnetic_order": "none"}, "notes_on_the_results": {"notes": ["VASP then ran HSE06 on three of the defect's structures and on the perfect cell, with the atoms held. Those are the states that were stable in r²SCAN or might become so, with any other spin that lay lowest in PBEsol but that neither of the two could hold, and the hybrid hasn't tested any other charge. The valence-band top is the perfect cell's highest level, moved by r²SCAN's step from its k-point to the true top, and the gap of 4.3 eV is HSE06's by our DFT code.", "As the Fermi level rises through the gap, the defect's charge goes from +3 to +2, then +1, then 0. (+3/+2) lies 1.15 eV above the valence-band top and 3.14 eV below the conduction-band bottom. (+2/+1) lies 3.46 eV above the valence-band top and 0.83 eV below the conduction-band bottom. (+1/0) isn't settled: at a charge of 0, a further electron may well be held like the one before it, but this method can't show by how much. It isn't known whether the defect can turn negative.", "Counting from the valence-band top, the study from r²SCAN's energies, in the same gap, has (+3/+2) at 1.10 eV; (+2/+1) at 3.47 eV; (+1/0) not settled. That study's energy at a charge of +1 isn't plain r²SCAN's, whose self-interaction tends to spread a carrier. The trapped electron's energy is taken from its orbital, as calculated in the same structure without that carrier.", "At a charge of +2, it has 5 O at 1.83 to 2.09 Å, where Ca had 8 O at 2.38 to 2.62 Å (of which 3 O are now 2.85 to 3.44 Å away), and lies 0.6 Å off the site, and one O atom has moved 0.8 Å towards the defect's site. At a charge of +1, with one unpaired electron and 90% of the atoms' spin on one Ti, it has 6 O at 1.91 to 2.56 Å, where Ca had 8 O at 2.38 to 2.62 Å (of which 2 O are now 3.34 Å away), and lies 0.5 Å off the site. At a charge of +3, with one unpaired electron and 86% of the atoms' spin on two O, it has 5 O at 1.81 to 2.03 Å, where Ca had 8 O at 2.38 to 2.62 Å (of which 3 O are now 2.86 to 3.41 Å away), and lies 0.6 Å off the site, and one O atom has moved 0.9 Å towards the defect's site.", "With self-interaction taken out, the study in r²SCAN traps an electron 0.82 eV from the conduction-band bottom, at a charge of +1. Methods can differ by half an eV or more on such a carrier, even on one structure."], "on_the_method": {"known_error": "This sort of defect wasn't checked systematically, but donors' levels deeper than 0.1 eV were 0.3 eV from measured ones on average, and anion vacancies' 0.5 eV."}}, "run_times": {"this_property": ["Our DFT code, r²SCAN single point (32 atoms, 24 k-points): 18 s on 4 vCPUs (AMD EPYC).", "Our DFT code, HSE06 single point with band energies (32 atoms, 16 k-points, bands at 4 k-points): 3.1 min on 16 vCPUs (AMD EPYC).", "Our DFT code, r²SCAN single point with band energies (32 atoms, 54 k-points, bands at 4 k-points): 24 s on 4 vCPUs (AMD EPYC).", "Our DFT code, r²SCAN DFPT Γ-point phonons, permittivity and Born charges with their ground state (32 atoms, 24 k-points, further k-points of its own for the field's response): 92 s on 16 vCPUs (AMD EPYC).", "pydefect, finite-size charge corrections, 21 runs: 2 to 5 s each on 4 vCPUs, summing to 59 s.", "Its runs, timed or not, include those on the perfect crystal, and the semilocal search for the defect's structures."]}}